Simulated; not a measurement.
{"formula": "Ti2Ni4GaAl", "space_group": "P4/mmm", "property": "orbital make-up of the electronic states", "method": {"name": "r²SCAN, with Löwdin's projections of the states", "program": "our DFT code", "known_error": "In our tests on 61 crystals, our DFT code and VASP agreed within 0.05 eV on a centre and 1 point on a share nine times in ten, but another choice of orbitals often changes a share by 10 to 60% of itself, and typically moves a centre by 0.1 eV, or by 0.3 for an early metal's d and 0.7 for a metal's p."}, "notes": ["Our DFT code projects the states on free atoms' orbitals, made orthogonal by Löwdin's method, and our own script averages over energy, so counts and shares are approximate.", "A shell's centre is the mean energy of the middle 80% of its filled states, over all its element's atoms, and its marks are the means around their 10% and 90% points. Its count includes its share of the bonds, so a formally empty shell has one too.", "Energies are from the Fermi level, and states are counted down to −12 eV, or −17 for Ti 3d, Ga 4s, Ga 4p and Al 3p. A shell may have gaps between its marks, so its centre is a mean and needn't be a level. Weight in a distant band can pull a mark far out, and the centre too.", "Densities of states are of both spins, and are converged to about 5%, except beside narrow peaks and in dips. Those at the Fermi level are averaged over about 0.1 eV, so beside a steep edge they take in its tail.", "The rest of the states lies in shells that aren't named, such as most elements' outer s, or in no orbital, as between the atoms. Most metals' empty p shells aren't projected on, so their neighbours' counts and shares take in part of that weight."], "structure": {"cell": {"a": 4.129, "c": 5.843}, "sites": [["Ti", "1a", 0, 0, 0], ["Ti", "1d", 0.5, 0.5, 0.5], ["Ni", "4i", 0, 0.5, 0.2474], ["Ga", "1b", 0, 0, 0.5], ["Al", "1c", 0.5, 0.5, 0]], "relaxed_in": "r²SCAN", "starting_structure": "a calculated one from the Open Quantum Materials Database"}, "values": {"filled_shells": {"Ti 3d": {"electrons_per_atom": 2.9, "centre_eV": -2.61, "lower_mark_eV": -5.1, "upper_mark_eV": -0.4}, "Ni 3d": {"electrons_per_atom": 8.9, "centre_eV": -2.39, "lower_mark_eV": -3.7, "upper_mark_eV": -1.0}, "Ga 4s": {"electrons_per_atom": 1.2, "centre_eV": -7.75, "lower_mark_eV": -9.4, "upper_mark_eV": -3.8}, "Ga 4p": {"electrons_per_atom": 2.8, "centre_eV": -3.7, "lower_mark_eV": -6.2, "upper_mark_eV": -0.9}, "Al 3p": {"electrons_per_atom": 2.7, "centre_eV": -3.64, "lower_mark_eV": -6.1, "upper_mark_eV": -0.9}}, "states_at_the_fermi_level_per_eV_per_atom": 0.82, "mean_states_per_eV_per_atom_in_ranges_from_the_fermi_level": {"−1.5 to 0 eV": 0.57, "−0.3 to 0 eV": 0.72, "0 to 0.3 eV": 0.81, "0 to 1.5 eV": 0.75}, "shares_at_the_fermi_level_percent": {"Ni 3d": 48, "Ti 3d": 35, "Al 3p": 5, "Ga 4p": 5, "the rest": 6}, "states_at_the_fermi_level_per_eV_per_atom_of_its_element": {"Ti 3d": 1.16, "Ni 3d": 0.79, "Ga 4s": 0.025, "Ga 4p": 0.34, "Al 3p": 0.35}}, "ground_state": {"method": "r²SCAN", "program": "our DFT code", "energy_above_hull_meV_per_atom": 0, "magnetic_order": "none"}, "notes_on_the_results": {"notes": ["Within 1.5 eV of the Fermi level the density of states, per eV and atom and averaged over about 0.1 eV, is highest (1.79) at +1.45 eV. Within 1.5 eV of the Fermi level it is lowest (0.095) at −1.10 eV."]}, "run_times": {"this_property": ["Our DFT code, r²SCAN single point with density of states (8 atoms, 486 k-points, 2,816-point k-mesh for the density of states): 44 s on 4 vCPUs (AMD EPYC)."]}}